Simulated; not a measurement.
{"formula": "HgZnTe2", "space_group": "Pmn2_1", "property": "Pockels effect", "method": {"name": "r²SCAN perturbation theory for χ⁽²⁾, the Raman tensors and the Born charges, and r²SCAN+rVV10 finite displacements for the vibrations at Γ, in a clamped cell at 0 K and at low optical frequency", "program": "The DFT code, with our own scripts for combining those by Veithen, Gonze and Ghosez's formula", "known_error": "The error of these figures isn't known, since our tests against measurement counted no such run."}, "notes": ["If spin–orbit coupling, which this response leaves out, makes the real gap narrower than r²SCAN's is without it, the electrons' response is probably larger, and if it closes or inverts the gap these values don't hold.", "The remaining notes are on the crystal's structure and ground state.", "The ground state's two gaps alone don't show whether spin–orbit coupling has inverted the bands.", "With spin–orbit coupling a gap in r²SCAN+rVV10 is usually too narrow, unless the bands are inverted, so it needn't be nearer the real one than the gap without."], "caution": "Some of these results are doubtful; see the notes after them.", "values": {"largest_r_pm_per_V": null, "largest_n3r_pm_per_V": null, "largest_n3r_over_the_permittivity_along_the_field_pm_per_V": null}, "structure": {"cell": {"a": 4.439, "b": 8.916, "c": 6.302}, "sites": [["Hg", "2a", 0, 0.1388, 0], ["Zn", "2a", 0, 0.6185, -0.0003], ["Te", "2a", 0, 0.3907, 0.2679], ["Te", "2a", 0, 0.8652, 0.2264]], "relaxed_in": "r²SCAN+rVV10", "starting_structure": "a calculated one from the Alexandria database"}, "ground_state": {"method": "r²SCAN+rVV10", "program": "dft", "energy_above_hull_meV_per_atom": 8, "magnetic_order": "none"}, "notes_on_the_results": {"notes": ["This run failed a check, so its figures are only in these notes, as calculated, and aren't given as values. In r²SCAN+rVV10 the least direct gap is only 0.50 eV, under our limit of 0.7 eV, below which a response of third order depends strongly on the gap, and may not be converged.", "The electrons' response keeps r²SCAN's own gap, which is about 0.5 eV on its k-mesh, though a mesh can miss the band edges. The cell is clamped, as above its acoustic resonances, so the part that a piezoelectric strain adds is left out.", "r in pm/V, with its electrons' and its ions' parts in brackets, and x, y and z along a, b and c: r₂₃ = −10.7 (−7.82, −2.91), r₅₁ = +10.4 (+7.74, +2.67), r₁₃ = +9.51 (+7.55, +1.96), r₄₂ = −9.10 (−8.15, −0.95), r₃₃ = −1.30 (−0.74, −0.56), and symmetry gives the rest.", "The largest coefficient for any polarisation of the light and direction of the field is 11.5 pm/V, for light polarised at θ = 59° from z and φ = 90° from x, and a field at θ = 44° from z and φ = 90° from x. The clamped permittivity along that field is 15.3.", "Of that coefficient, taken as positive, the electrons give +9.28 pm/V and the ions +2.22. The ions' largest parts come from the vibrations at 23 cm⁻¹ (+1.03 pm/V, with its kinetic energy 70% on Hg and 24% on Te), 53 cm⁻¹ (+0.42 pm/V, with 42% on Te, 32% on Zn and 26% on Hg) and 85 cm⁻¹ (+0.31 pm/V, with 60% on Hg and 30% on Te).", "The electrons' refractive index n at low frequency is 3.235 for light polarised along a, 3.262 along b and 3.195 along c. A field E changes the refractive index n by −n³rE/2.", "The product n³r reaches 393 pm/V, for about the same light and field as r.", "The ratio of n³r to the clamped permittivity along the field reaches 25.7 pm/V, for about the same light and field as r.", "The remaining notes are on the crystal's structure and ground state.", "Another structure of this formula, one built by analogy in space group I-42d, lies 6 meV per atom below the crystal.", "In r²SCAN+rVV10, a gap as narrow as this crystal's is often half the real one, or less."]}, "run_times": {"this_property": ["r²SCAN DFPT Raman tensors and χ⁽²⁾ with their ground state (8 atoms, 60 k-points, 490-point k-mesh for the density and further k-points of its own for the field's response): 25 min on 16 vCPUs (AMD EPYC).", "r²SCAN+rVV10 finite-difference Γ-point phonons with their ground state (8 atoms, 144 k-points): 79 s on 16 vCPUs (AMD EPYC).", "r²SCAN DFPT permittivity and Born charges with their ground state (8 atoms, 144 k-points, further k-points of its own for the field's response): 94 s on 16 vCPUs (AMD EPYC).", "Together these used 7.4 vCPU-hours."]}}